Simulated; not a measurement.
{"formula": "SrCaMn2O6", "space_group": "I-42m", "property": "refractive index and optical absorption", "method": {"name": "r²SCAN+U by independent particles, moved to HSE06's gap, without excitons, local fields, phonons or spin–orbit coupling", "program": "dft", "known_error": "We have no test on magnets, and in our tests on 54 other crystals with direct gaps over 1.2 eV, it missed the refractive index measured below the gap by 3% on average."}, "notes": ["In a magnet one shift for all transitions is crude, and those within an ion's own shell, which colour many such crystals, are missing.", "The onsets share the error of HSE06's gap. In our tests on 44 magnetic insulators of 3d metals, HSE06 missed the measured gap, mostly an edge of absorption, by 0.7 eV on average, and was usually too wide.", "The remaining notes are on the crystal's structure and ground state.", "In our tests on oxides, the gap in r²SCAN with a U missed measured ones by 0.5 eV on average, and was about as often too wide as too narrow.", "r²SCAN+U can choose the wrong magnetic order, or give one to a crystal that really has none."], "caution": "The crystal's structure or ground state is in some doubt; see the notes after the results.", "values": {"refractive_index_at_long_wavelengths": 2.61, "electronic_permittivity": 6.8, "refractive_index_at_589_nm": 3.0, "refractive_index_at_589_nm_by_polarisation": {"across c": 3.02, "along c": 2.96}, "birefringence_at_long_wavelengths": 0.025, "birefringence_at_589_nm": 0.067, "abbe_number": null, "onset_of_direct_absorption_at_1_per_μm_eV": 2.49, "onset_above_band_gap_eV": 0.36, "onset_of_direct_absorption_at_10_per_μm_eV": 2.56, "direct_absorption_at_589_nm_per_μm": 0, "efficiency_of_an_ideal_solar_cell_0.5_μm_thick_by_direct_absorption_percent": 12.2}, "structure": {"cell": {"a": 5.289, "c": 7.616}, "sites": [["Sr", "2a", 0, 0, 0], ["Ca", "2b", 0, 0, 0.5], ["Mn", "4d", 0, 0.5, 0.25], ["O", "4c", 0, 0.5, 0], ["O", "8i", 0.2106, 0.2106, 0.2585]], "relaxed_in": "r²SCAN+U (U = 1.7 eV on Mn)", "starting_structure": "a calculated one from the Materials Project"}, "ground_state": {"method": "r²SCAN+U", "program": "dft", "energy_above_hull_meV_per_atom": 44, "magnetic_order": "antiferromagnetic"}, "notes_on_the_results": {"notes": ["Every transition is moved up by 1.05 eV, which makes the least direct gap 2.14 eV, as in HSE06. That is also its band gap.", "The transition across r²SCAN+U's least direct gap, at Γ, is weak: its Kane energy 2|p|²/m is 0.02 eV, as a mean over polarisations (0.03 across c and 0.00 along c). That is summed over the 2 transitions within about 0.03 eV of the lowest. The first transition at that point whose mean Kane energy is 1 eV or more lies 0.42 eV higher.", "Direct absorption that is under 1 per μm, but can still matter in a thick piece, begins at the least direct gap of 2.14 eV.", "The polarisations' onsets lie close together: their spread, from where one reaches 1 per μm to where all do, is 0.06 eV.", "Up to 9 eV, the mean ε₂, smoothed, has peaks of 8.3 at 3.3 eV, 8.4 at 5.3 eV and 6.2 at 6.3 eV.", "The mean index rises by 0.9666 from 656 to 486 nm, for an Abbe number of 2.1, which doesn't count, since the crystal absorbs at or near those wavelengths.", "Sunlight (AM1.5G) offers 11.8 mA/cm² above the band gap of 2.13 eV, of which a film 500 nm thick on a mirror, with no reflection at its front, absorbs 7.3. With only the radiative loss of a perfect absorber with that gap, a film's efficiency would be 12.2%.", "The remaining notes are on the crystal's structure and ground state.", "In rougher runs, whose k-points may differ, another magnetic order has nearly the lowest one's energy, and a gap in r²SCAN+U that is about 0.3 eV narrower."]}, "run_times": {"this_property": ["HSE06 single point with band energies (10 atoms, 75 k-points, bands at 6 k-points, spin-polarised): 34 s on 16 vCPUs (AMD EPYC).", "r²SCAN+U single point with independent-particle optics, 2 runs (10 atoms, 7×7×7 k-mesh, spin-polarised): 70 s (1 k-point for the optics, 33 empty bands) and 11 min (46 empty bands) on 4 vCPUs (AMD EPYC).", "Together these used 57 vCPU-minutes."]}}